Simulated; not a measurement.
{"formula": "Hf2IrPt5", "space_group": "Pbam", "property": "Bader charges", "method": {"name": "r²SCAN, with Bader's analysis of the density", "program": "our DFT code", "known_error": "In our tests on over 100 crystals, our DFT code's and VASP's mean charges of an element differed by 0.01 e in the median, and by about 0.3 e at most, in perchlorates, where our DFT code's match a calculation with all the electrons."}, "notes": ["A Bader charge is not an oxidation state: in a salt it's usually smaller, and in an alloy it also counts how the atoms share the space.", "Our own script averages the atoms' charges, and gives any maximum of the density on a bond between two like atoms of a non-metal or metalloid to those atoms.", "Electrons between the atoms, as in an electride, count as an atom's unless the density has a maximum there.", "The values leave out spin–orbit coupling."], "structure": {"cell": {"a": 5.659, "b": 11.323, "c": 3.977}, "sites": [["Hf", "4g", 0.2438, 0.1225, 0], ["Ir", "2b", 0, 0, 0.5], ["Pt", "2d", 0, 0.5, 0.5], ["Pt", "4g", 0.2504, 0.3755, 0], ["Pt", "4h", 0.0027, 0.7503, 0.5]], "relaxed_in": "r²SCAN", "starting_structure": "a calculated one from the Alexandria database"}, "values": {"mean_charges_e": {"Hf": 1.98, "Ir": -0.62, "Pt": -0.67}, "mean_basin_volumes_Å3": {"Hf": 11.3, "Ir": 17.3, "Pt": 17.5}}, "ground_state": {"method": "r²SCAN", "program": "our DFT code", "energy_above_hull_meV_per_atom": 7, "magnetic_order": "none"}, "run_times": {"this_property": ["Our DFT code, r²SCAN single point with Bader charges (16 atoms, 324 k-points): 31 s on 16 vCPUs (Intel Xeon)."]}}